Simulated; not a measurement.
{"formula": "SrMnCuAs2", "space_group": "I-4m2", "property": "plasma frequency and Fermi velocity", "method": {"name": "r²SCAN", "program": "The DFT code and BoltzTraP2 26.3.1", "known_error": "In our tests on 28 metals, its plasma frequencies missed the measured ones by 13% in the median and were mostly too high, most of all in the magnets Fe and FeSn, at 1.7 and 2.6 times the measured."}, "notes": ["BoltzTraP2 interpolated the bands from 187 irreducible k-points. The sums over the Fermi surface are at 300 K, without spin–orbit coupling. The plasma frequency is Drude's, unscreened. All electrons are taken to have one mean free path λ, which isn't calculated. Correlations that make electrons heavier are left out.", "These are the figures of the magnetic order that is given, and can change much with that order.", "The remaining notes are on the crystal's structure and ground state.", "r²SCAN can give a metal moments that are too large, or that the real one lacks, and can choose the wrong order."], "values": {"plasma_frequency_eV": 3.28, "rms_fermi_velocity_1e5_m_per_s": 6.17, "resistivity_times_mean_free_path_1e-16_ohm_m2": 28.9, "lowest_plasma_frequency_eV": 2.97, "highest_plasma_frequency_eV": 3.42, "resistivity_times_mean_free_path_along_best_axis_1e-16_ohm_m2": 26.3, "resistivity_times_mean_free_path_along_worst_axis_1e-16_ohm_m2": 35.8, "spin_polarisation_of_current_percent": 100}, "structure": {"cell": {"a": 4.058, "c": 12.503}, "sites": [["Sr", "2a", 0, 0, 0], ["Mn", "2c", 0, 0.5, 0.25], ["Cu", "2d", 0, 0.5, 0.75], ["As", "4e", 0, 0, 0.365]], "relaxed_in": "r²SCAN", "starting_structure": "a calculated one from the Alexandria database"}, "ground_state": {"method": "r²SCAN", "program": "dft", "energy_above_hull_meV_per_atom": 13, "magnetic_order": "ferromagnetic"}, "notes_on_the_results": {"notes": ["The plasma frequency is 3.42 eV in the ab plane and 2.97 along c, with a root mean square of 3.28.", "The resistivity times λ is 26.3 × 10⁻¹⁶ Ω m² in the ab plane and 35.8 along c, with a harmonic mean of 28.9.", "The mean plasma frequency is 3.28 eV for the majority spin and 0.00 eV for the minority spin, which add in squares. In these sums the two spins have 0.22 and 0.00 states per eV and atom. With one relaxation time, the current's spin polarisation is 100%, in favour of the majority spin."]}, "run_times": {"this_property": ["r²SCAN single point with band energies (5 atoms, 864 k-points, bands at 87 k-points, spin-polarised): 35 s on 4 vCPUs (AMD EPYC).", "r²SCAN single point with band energies, 2 runs (5 atoms, 864 k-points, spin-polarised): 17 s (bands at 187 k-points) and 24 s (bands at 320 k-points) on 16 vCPUs (AMD EPYC).", "BoltzTraP2, band interpolation and Boltzmann transport, 2 runs (5 atoms, 5 bands): 9 s (87 irreducible k-points) and 16 s (187 irreducible k-points) on 4 vCPUs (Intel Xeon).", "Together these used 15 vCPU-minutes."]}}